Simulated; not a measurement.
{"series": "CH3C* + O* → CH2C* + OH*, on the clean faces of conductors", "what_changes": "the face", "about": "These values are gathered from the members' own records, and the series may have further members that aren't given here. A pair of members is compared in the methods that have both. The methods disagree on it if two put it in opposite orders, each by more than any stated margin, and it's otherwise too close to tell if one is within that margin. Signs are counted likewise. A percentage is null where the mean size is within the margin. Agreement between methods doesn't show that they're right.", "quantities": [{"quantity": "the reaction's energy, in eV", "methods_and_checks": ["Plane-wave PAW DFT. rev-vdW-DF2 made the structures and vibrations, from starts that learned potentials proposed, and r²SCAN+rVV10, optB88-vdW and RPBE are single points on those structures. optB88-vdW is close kin to rev-vdW-DF2, so their agreement shows little, and RPBE has no dispersion, so it binds large fragments too weakly. A star marks what is adsorbed. Each fragment is alone in its cell on a clean face, where a film that grows is crowded and rough. Energies are electronic, with no zero-point energy unless they say so. Against 9 binding energies of H, O and small molecules on Ru, Rh and Ir, derived from measurements, the mean absolute error was 0.33 eV (29% of the mean size) in rev-vdW-DF2, 0.49 (43%) in r²SCAN+rVV10, 0.33 (29%) in optB88-vdW and 0.29 (25%) in RPBE. In rev-vdW-DF2, all of them were too strong. RPBE's error is mostly that of NH₃ and two alkanes, which it binds too weakly or not at all. In rev-vdW-DF2, 7 differences between them of over 0.2 eV (0.61 on average) were 25% off, and 100% had the right sign. So rev-vdW-DF2 missed our pass mark (0.2 eV and 25%, with differences under 50% off and 85% right in sign). Trends between faces are barely tested. No measured case had a halogen, a precursor or a large ligand, or was on Mo or a compound."], "members": [{"member": "Co(0001)", "rev-vdW-DF2": 0.47, "r²SCAN+rVV10": 0.16, "optB88-vdW": 0.5, "RPBE": 0.58}, {"member": "Cu(111)", "rev-vdW-DF2": -0.28, "r²SCAN+rVV10": -0.36, "optB88-vdW": -0.27, "RPBE": -0.14}, {"member": "Ir(100)", "rev-vdW-DF2": 0.07, "r²SCAN+rVV10": -0.02, "optB88-vdW": 0.12, "RPBE": 0.17}, {"member": "Ir(111)", "rev-vdW-DF2": 0.46, "r²SCAN+rVV10": 0.37, "optB88-vdW": 0.51, "RPBE": 0.56}, {"member": "Ir(211)", "rev-vdW-DF2": 0.13, "r²SCAN+rVV10": 0.03, "optB88-vdW": 0.18, "RPBE": 0.24}, {"member": "Mo(110)", "rev-vdW-DF2": 0.98, "r²SCAN+rVV10": 0.97, "optB88-vdW": 1.04, "RPBE": 1.19}, {"member": "Mo(111)", "rev-vdW-DF2": 0.33, "r²SCAN+rVV10": 0.3, "optB88-vdW": 0.31, "RPBE": 0.1}, {"member": "Mo(321)", "rev-vdW-DF2": 0.21, "r²SCAN+rVV10": 0.16, "optB88-vdW": 0.25, "RPBE": 0.2}, {"member": "Ni(111)", "rev-vdW-DF2": 0.46, "r²SCAN+rVV10": 0.17, "optB88-vdW": 0.47, "RPBE": 0.61}, {"member": "Pt(111)", "rev-vdW-DF2": 0.38, "r²SCAN+rVV10": 0.32, "optB88-vdW": 0.43, "RPBE": 0.49}, {"member": "Rh(100)", "rev-vdW-DF2": 0.11, "r²SCAN+rVV10": 0.09, "optB88-vdW": 0.13, "RPBE": 0.13}, {"member": "Rh(111)", "rev-vdW-DF2": 0.52, "r²SCAN+rVV10": 0.43, "optB88-vdW": 0.56, "RPBE": 0.71}, {"member": "Rh(211)", "rev-vdW-DF2": -0.16, "r²SCAN+rVV10": -0.32, "optB88-vdW": -0.08, "RPBE": 0.15}, {"member": "Ru(0001)", "rev-vdW-DF2": 0.63, "r²SCAN+rVV10": 0.63, "optB88-vdW": 0.68, "RPBE": 0.75}, {"member": "Ru(10-11)", "rev-vdW-DF2": 0.64, "r²SCAN+rVV10": 0.58, "optB88-vdW": 0.68, "RPBE": 0.81}, {"member": "Ru(10-15)", "rev-vdW-DF2": -0.06, "r²SCAN+rVV10": -0.09, "optB88-vdW": -0.01, "RPBE": 0.03}, {"member": "W(110)", "rev-vdW-DF2": 1.21, "r²SCAN+rVV10": 1.21, "optB88-vdW": 1.29, "RPBE": 1.42}], "agreement": {"margin": 0.05, "all methods but RPBE": {"on_each_member's_sign": {"agree": 14, "disagree": 0, "too_close_to_tell": 3}, "on_each_pair's_order": {"agree": 118, "disagree": 4, "too_close_to_tell": 14}}, "all methods": {"on_each_member's_sign": {"agree": 13, "disagree": 1, "too_close_to_tell": 3}, "on_each_pair's_order": {"agree": 106, "disagree": 9, "too_close_to_tell": 21}}, "r²SCAN+rVV10 against rev-vdW-DF2": {"on_each_member's_sign": {"agree": 15, "disagree": 0, "too_close_to_tell": 2}, "on_each_pair's_order": {"agree": 119, "disagree": 4, "too_close_to_tell": 13}, "mean_difference": -0.0865, "mean_absolute_difference_as_percent_of_the_mean_size": 20.7, "mean_absolute_difference_in_changes_between_members_as_percent_of_their_mean_size": 21.0}, "optB88-vdW against rev-vdW-DF2": {"on_each_member's_sign": {"agree": 16, "disagree": 0, "too_close_to_tell": 1}, "on_each_pair's_order": {"agree": 126, "disagree": 0, "too_close_to_tell": 10}, "mean_difference": 0.0406, "mean_absolute_difference_as_percent_of_the_mean_size": 10.3, "mean_absolute_difference_in_changes_between_members_as_percent_of_their_mean_size": 6.2}, "RPBE against rev-vdW-DF2": {"on_each_member's_sign": {"agree": 15, "disagree": 1, "too_close_to_tell": 1}, "on_each_pair's_order": {"agree": 116, "disagree": 4, "too_close_to_tell": 16}, "mean_difference": 0.112, "mean_absolute_difference_as_percent_of_the_mean_size": 33.5, "mean_absolute_difference_in_changes_between_members_as_percent_of_their_mean_size": 26.5}}}, {"quantity": "the barrier, as the rise from the reactants to the highest of them, the top and the products, in eV", "methods_and_checks": ["Plane-wave PAW DFT. rev-vdW-DF2 made the structures and vibrations, from starts that learned potentials proposed, and r²SCAN+rVV10, optB88-vdW and RPBE are single points on those structures. optB88-vdW is close kin to rev-vdW-DF2, so their agreement shows little, and RPBE has no dispersion, so it binds large fragments too weakly. A star marks what is adsorbed. Each fragment is alone in its cell on a clean face, where a film that grows is crowded and rough. Energies are electronic, with no zero-point energy unless they say so. Against 15 barriers of small molecules on Ru, Rh, Ir and NiAl, derived from measurements (three are those of functionals that match molecular beams, one of them RPBE), the mean absolute error was 0.41 eV (46% of the mean size) in rev-vdW-DF2, 0.50 (55%) in r²SCAN+rVV10, 0.35 (39%) in optB88-vdW and 0.16 (18%) in RPBE. On average rev-vdW-DF2 put the 7 from the gas 0.56 eV (77%) too low, the 5 splittings on the surface 0.29 eV (31%) too low and the 3 recombinations 0.28 eV (22%) too high. In rev-vdW-DF2, 29 differences between them of over 0.2 eV (0.87 on average) were 58% off, and 86% had the right sign. So rev-vdW-DF2 missed our pass mark (0.2 eV and 25%, with differences under 50% off and 85% right in sign). RPBE met it. Trends between faces are barely tested. No measured case had a halogen, a precursor or a large ligand, or was on Mo or a silicide."], "members": [{"member": "Co(0001)", "rev-vdW-DF2": 1.34, "r²SCAN+rVV10": 1.17, "optB88-vdW": 1.39, "RPBE": 1.43}, {"member": "Cu(111)", "rev-vdW-DF2": 0.83, "r²SCAN+rVV10": 0.91, "optB88-vdW": 0.87, "RPBE": 0.93}, {"member": "Ir(100)", "rev-vdW-DF2": 0.92, "r²SCAN+rVV10": 0.96, "optB88-vdW": 0.9, "RPBE": 0.98}, {"member": "Ir(111)", "rev-vdW-DF2": 1.65, "r²SCAN+rVV10": 1.7, "optB88-vdW": 1.73, "RPBE": 1.81}, {"member": "Ir(211)", "rev-vdW-DF2": 1.31, "r²SCAN+rVV10": 1.3, "optB88-vdW": 1.38, "RPBE": 1.64}, {"member": "Mo(110)", "rev-vdW-DF2": 1.58, "r²SCAN+rVV10": 1.63, "optB88-vdW": 1.67, "RPBE": 1.73}, {"member": "Mo(111)", "rev-vdW-DF2": 0.95, "r²SCAN+rVV10": 0.97, "optB88-vdW": 0.97, "RPBE": 0.86}, {"member": "Mo(321)", "rev-vdW-DF2": 1.2, "r²SCAN+rVV10": 1.29, "optB88-vdW": 1.25, "RPBE": 1.25}, {"member": "Ni(111)", "rev-vdW-DF2": 1.31, "r²SCAN+rVV10": 1.22, "optB88-vdW": 1.36, "RPBE": 1.45}, {"member": "Pt(111)", "rev-vdW-DF2": 1.5, "r²SCAN+rVV10": 1.61, "optB88-vdW": 1.56, "RPBE": 1.64}, {"member": "Rh(100)", "rev-vdW-DF2": 1.3, "r²SCAN+rVV10": 1.38, "optB88-vdW": 1.37, "RPBE": 1.4}, {"member": "Rh(111)", "rev-vdW-DF2": 1.47, "r²SCAN+rVV10": 1.53, "optB88-vdW": 1.5, "RPBE": 1.58}, {"member": "Rh(211)", "rev-vdW-DF2": 0.82, "r²SCAN+rVV10": 0.83, "optB88-vdW": 0.85, "RPBE": 1.1}, {"member": "Ru(0001)", "rev-vdW-DF2": 1.58, "r²SCAN+rVV10": 1.68, "optB88-vdW": 1.67, "RPBE": 1.71}, {"member": "Ru(10-11)", "rev-vdW-DF2": 1.48, "r²SCAN+rVV10": 1.55, "optB88-vdW": 1.51, "RPBE": 1.61}, {"member": "Ru(10-15)", "rev-vdW-DF2": 1.12, "r²SCAN+rVV10": 1.2, "optB88-vdW": 1.13, "RPBE": 1.23}, {"member": "W(110)", "rev-vdW-DF2": 1.7, "r²SCAN+rVV10": 1.79, "optB88-vdW": 1.78, "RPBE": 1.84}], "agreement": {"margin": 0.05, "all methods but RPBE": {"on_each_member's_sign": {"agree": 17, "disagree": 0}, "on_each_pair's_order": {"agree": 114, "disagree": 2, "too_close_to_tell": 20}}, "all methods": {"on_each_member's_sign": {"agree": 17, "disagree": 0}, "on_each_pair's_order": {"agree": 108, "disagree": 9, "too_close_to_tell": 19}}, "r²SCAN+rVV10 against rev-vdW-DF2": {"on_each_member's_sign": {"agree": 17, "disagree": 0}, "on_each_pair's_order": {"agree": 115, "disagree": 2, "too_close_to_tell": 19}, "mean_difference": 0.0388, "mean_absolute_difference_as_percent_of_the_mean_size": 5.4, "mean_absolute_difference_in_changes_between_members_as_percent_of_their_mean_size": 22.1}, "optB88-vdW against rev-vdW-DF2": {"on_each_member's_sign": {"agree": 17, "disagree": 0}, "on_each_pair's_order": {"agree": 121, "disagree": 0, "too_close_to_tell": 15}, "mean_difference": 0.0488, "mean_absolute_difference_as_percent_of_the_mean_size": 3.9, "mean_absolute_difference_in_changes_between_members_as_percent_of_their_mean_size": 10.5}, "RPBE against rev-vdW-DF2": {"on_each_member's_sign": {"agree": 17, "disagree": 0}, "on_each_pair's_order": {"agree": 115, "disagree": 4, "too_close_to_tell": 17}, "mean_difference": 0.125, "mean_absolute_difference_as_percent_of_the_mean_size": 10.5, "mean_absolute_difference_in_changes_between_members_as_percent_of_their_mean_size": 27.5}}}]}